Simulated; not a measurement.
{"formula": "C11H18CdO10", "space_group": "P-1", "property": "refractive index and optical absorption", "method": {"name": "r²SCAN+rVV10 by independent particles, moved to HSE06's gap, without excitons, local fields, phonons or spin–orbit coupling", "program": "dft", "known_error": "In our tests on 54 crystals with direct gaps over 1.2 eV, it missed the refractive index measured below the gap by 3% on average, while Abbe numbers were about a quarter too high, and absorption near the edge was often only half the measured."}, "notes": ["Local fields would lower the index and the absorption most for light polarised perpendicular to its chains.", "Coordinates of k are in the reciprocal axes of the conventional cell.", "The remaining notes are on the crystal's structure and ground state.", "The gap in r²SCAN+rVV10 is typically 20 to 30% too narrow, by our tests."], "values": {"refractive_index_at_long_wavelengths": 1.66, "electronic_permittivity": 2.74, "refractive_index_at_589_nm": 1.68, "refractive_index_at_589_nm_by_polarisation": {"at 32° from a": 1.52, "at 36° from c": 1.75, "nearly perpendicular to the ac plane": 1.77}, "birefringence_at_long_wavelengths": 0.23, "birefringence_at_589_nm": 0.253, "abbe_number": 33, "onset_of_direct_absorption_at_1_per_μm_eV": 4.97, "onset_above_band_gap_eV": 0.04, "onset_of_direct_absorption_at_10_per_μm_eV": 5.0, "direct_absorption_at_589_nm_per_μm": 0, "efficiency_of_an_ideal_solar_cell_0.5_μm_thick_by_direct_absorption_percent": 0.0}, "structure": {"cell": {"a": 7.279, "b": 8.58, "c": 11.464, "alpha": 86.57, "beta": 86.63, "gamma": 88.56}, "sites": [["Cd", "2i", 0.2523, 0.2492, 0.4831], ["H", "2i", 0.0797, 0.715, 0.6478], ["H", "2i", 0.0483, 0.8935, 0.6134], ["H", "2i", 0.0301, 0.8144, 0.131], ["H", "2i", 0.0906, 0.3306, 0.1688], ["H", "2i", 0.1313, 0.5897, 0.9769], ["H", "2i", 0.2194, 0.5558, 0.5464], ["H", "2i", 0.2064, 0.4642, 0.7208], ["H", "2i", 0.1356, 0.5796, 0.4225], ["H", "2i", 0.2242, 0.8432, 0.2147], ["H", "2i", 0.2405, 0.9075, 0.0018], ["H", "2i", 0.2709, 0.5702, 0.0976], ["H", "2i", 0.2765, 0.8641, 0.7986], ["H", "2i", 0.3577, 0.5996, 0.7077], ["H", "2i", 0.3727, 0.5829, 0.953], ["H", "2i", 0.42, 0.3471, 0.8435], ["H", "2i", 0.4171, 0.661, 0.4179], ["H", "2i", 0.4733, 0.8309, 0.8832], ["H", "2i", 0.4693, 0.8329, 0.3709], ["C", "2i", 0.0343, 0.1757, 0.687], ["C", "2i", 0.0793, 0.8762, 0.2038], ["C", "2i", 0.1544, 0.1123, 0.0934], ["C", "2i", 0.1584, 0.2743, 0.0953], ["C", "2i", 0.2435, 0.0332, 0.0025], ["C", "2i", 0.2532, 0.3612, 1.0056], ["C", "2i", 0.2581, 0.5354, 0.0084], ["C", "2i", 0.3369, 0.122, 0.913], ["C", "2i", 0.3424, 0.2843, 0.9142], ["C", "2i", 0.4192, 0.8978, 0.8078], ["C", "2i", 0.4649, 0.1431, 0.2999], ["O", "2i", 0.0219, 0.7875, 0.5913], ["O", "2i", 0.0343, 0.3203, 0.6593], ["O", "2i", 0.0582, 0.0397, 0.1853], ["O", "2i", 0.1253, 0.0769, 0.6293], ["O", "2i", 0.2279, 0.5739, 0.7014], ["O", "2i", 0.2362, 0.5275, 0.4644], ["O", "2i", 0.3891, 0.0397, 0.3665], ["O", "2i", 0.4293, 0.06, 0.82], ["O", "2i", 0.4482, 0.2878, 0.3175], ["O", "2i", 0.4802, 0.2722, 0.6098]], "relaxed_in": "r²SCAN+rVV10", "starting_structure": "a measured one from the Crystallography Open Database"}, "ground_state": {"method": "r²SCAN+rVV10", "program": "dft", "energy_above_hull_meV_per_atom": 139, "magnetic_order": "none"}, "notes_on_the_results": {"notes": ["Every transition is moved up by 0.86 eV, which makes the least direct gap 4.97 eV, as in HSE06. The band gap in HSE06 is 4.93 eV, and without phonons nothing is absorbed between the two.", "The transition across r²SCAN+rVV10's least direct gap, at the zone-boundary point k = (0, 0.5, 0), is weak: its Kane energy 2|p|²/m is 0.87 eV, as a mean over polarisations. The first transition at that point whose mean Kane energy is 1 eV or more lies 0.37 eV higher. But absorption is strong just above that gap, so the transition across the least direct gap doesn't describe the edge.", "Some polarisation reaches 1 per μm at 4.97 eV, and at 5.22 eV all of them do, a spread of 0.25 eV. The first polarisation lies at 9° from b and the last at 27° from a, 87° apart.", "Up to 12 eV, the mean ε₂, smoothed by 0.1 eV, has peaks of 2.1 at 5.3 eV, 2.7 at 5.9 eV, 1.1 at 6.4 eV and 2.0 at 7.9 eV.", "The onsets share the error of HSE06's gap. In our tests on crystals other than halides to which it gave 4 to 6 eV, HSE06 missed 14 measured band gaps by 0.4 eV on average, nearly always too narrow, and 28 edges of absorption by as much, either way.", "The remaining notes are on the crystal's structure and ground state.", "Its volume ends 6% smaller than in the measured structure from which it began. The calculation leaves out thermal and zero-point expansion."]}, "run_times": {"this_property": ["HSE06 single point with band energies (80 atoms, 12 k-points, bands at 6 k-points): 37 s on 32 vCPUs (AMD EPYC).", "r²SCAN+rVV10 single point with independent-particle optics (80 atoms, 24 k-points, 12-point k-mesh for the optics, 323 bands, k·p interpolation between the k-points): 83 s on 16 vCPUs (AMD EPYC).", "r²SCAN+rVV10 single point with independent-particle optics (80 atoms, 24 k-points, 1 k-point for the optics, 116 empty bands): 48 s on 16 vCPUs (AMD EPYC).", "Together these used 55 vCPU-minutes."]}}